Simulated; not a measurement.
{"formula": "CeOs4P12", "space_group": "Im-3", "property": "the elastic constants, and the bulk, shear and Young's moduli, in a hybrid", "method": {"name": "small strains in a hybrid, starting from the crystal as relaxed in HSEsol", "program": "dft", "run_in": "HSEsol", "as_run": ["There are no reliable elastic constants in HSEsol. A cell's moments in r²SCAN differ between the two k-meshes, so it can't correct for the coarse k-mesh."], "in_general": "The crystal is strained slightly along each independent direction, in the hybrid that relaxed it and its own magnetic order. Each cell's atoms are relaxed on a coarse k-mesh, and r²SCAN's change of stress on a fine one corrects for that, except in a magnetic or correlated insulator, or where a strain nearly closes r²SCAN's gap. The moduli are Hill's means at 0 K. The DFT code relaxes the crystal and each strained cell's atoms, and gives the stresses. Our own scripts combine them and fit the constants."}, "caution": "Some of these results are doubtful; see the notes after them.", "values": {"bulk_modulus_in_GPa": null, "shear_modulus_in_GPa": null, "Young's_modulus_in_GPa": null}, "structure": {"cell": {"a": 8.009}, "sites": [["Ce", "2a", 0, 0, 0], ["Os", "8c", 0.25, 0.25, 0.25], ["P", "24g", 0, 0.1434, 0.3576]], "relaxed_in": "HSEsol", "starting_structure": "a calculated one from the Materials Project"}, "notes_on_the_results": {"notes": ["There are no reliable elastic constants in HSEsol. A cell's moments in r²SCAN differ between the two k-meshes, so it can't correct for the coarse k-mesh.", "A linear fit to the stresses all the same gives, in GPa, C₁₁ = 388, C₁₂ = 114, C₄₄ = 128 (atoms relaxed under strains of about 1%). Hill's mean of those gives a bulk modulus of 205 GPa and a shear modulus of 132 GPa. These numbers may be far off, and don't count as results."]}, "run_times": {"this_calculation": ["r²SCAN relaxation in a fixed cell for the elastic constants, 6 runs (34 atoms, 7×7×7 k-mesh, spin-polarised): from 84 s (3 steps) to 21 min (5 steps) on 16 vCPUs, summing to 54 min.", "HSEsol relaxation in a fixed cell for the elastic constants, 3 runs (34 atoms, 4 k-points, spin-polarised): from 3.6 min to 25 min (both of those: 4 steps) on 16 vCPUs (AMD EPYC), summing to 50 min.", "r²SCAN single point for the elastic constants, 6 runs (34 atoms, 4 k-points, spin-polarised): 20 s to 3.6 min each on 4 vCPUs (Intel Xeon), summing to 8.5 min.", "r²SCAN single point for the elastic constants, 6 runs (34 atoms, 7×7×7 k-mesh, spin-polarised): 71 s to 14 min each on 16 vCPUs, summing to 32 min.", "Together these used 37 vCPU-hours."]}}